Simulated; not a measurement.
{"formula": "VPt8Ga2", "space_group": "C2/m", "property": "electric field gradients and quadrupole couplings", "method": {"name": "r²SCAN", "program": "dft", "known_error": "These runs use the DFT code's usual PAW data, as the ground state did."}, "notes": ["The gradients are for atoms at rest. Vzz is the tensor's principal value of largest size. A coupling is the size of eQVzz/h, for the isotope's tabulated quadrupole moment Q (Stone, IAEA, INDC(NDS)-0833, 2021). A site's number counts its element's sites in the structure's order.", "Spin–orbit coupling is left out, which can move the gradients at and beside Pt. In our tests it moved some heavy elements' by next to nothing, and Bi's in Bi₂Se₃ by over half.", "The gradients are those of the magnetic state, whose order, uneven filling of the orbitals or slight distortion can give a site a gradient or an asymmetry that the structure's symmetry forbids. Where it makes a site's atoms differ, the largest is given. An NQR line leaves out the hyperfine field of that order, which would split it.", "The remaining notes are on the crystal's structure and ground state.", "r²SCAN can give a metal moments that are too large, or that the real one lacks, and can choose the wrong order."], "caution": "Some of these results are doubtful; see the notes after them.", "structure": {"cell": {"a": 13.951, "b": 3.99, "c": 6.265, "beta": 109.43}, "sites": [["V", "2a", 0, 0, 0], ["Pt", "4i", 0.102, 0, 0.4567], ["Pt", "4i", 0.1782, 0, 0.9331], ["Pt", "4i", 0.3585, 0, 0.8032], ["Pt", "4i", 0.4569, 0, 0.2704], ["Ga", "4i", 0.2835, 0, 0.3503]], "relaxed_in": "r²SCAN", "starting_structure": "a calculated one from the Alexandria database"}, "values": {"sites": {"V": {"Vzz_1e21_V_per_m2": -1.9, "asymmetry": 0.21, "isotope": "51V", "quadrupole_coupling_size_MHz": 2.39, "highest_NQR_line_MHz": 0.511}, "Pt1": {"Vzz_1e21_V_per_m2": 9.07, "asymmetry": 0.45, "Vzz_axis": "at 52° to its shortest bond (to Ga)"}, "Pt2": {"Vzz_1e21_V_per_m2": 5.07, "asymmetry": 0.78, "Vzz_axis": "at 68° to its shortest bond (to Ga)"}, "Pt3": {"Vzz_1e21_V_per_m2": -14.3, "asymmetry": 0.87, "Vzz_axis": "at 41° to its shortest bond (to Ga)"}, "Pt4": {"Vzz_1e21_V_per_m2": -5.87, "asymmetry": 0.61, "Vzz_axis": "at 44° to its shortest bond (to Ga)"}, "Ga": {"Vzz_1e21_V_per_m2": -4.51, "asymmetry": 0.53, "isotope": "69Ga", "quadrupole_coupling_size_MHz": 18.7, "highest_NQR_line_MHz": 9.76}}}, "ground_state": {"method": "r²SCAN", "program": "dft", "energy_above_hull_meV_per_atom": 90, "magnetic_order": "antiferromagnetic"}, "notes_on_the_results": {"notes": ["By Löwdin's projections in the DFT code, Pt1's d orbitals hold 9.02 electrons, and dxy + dx²−y² − (dxz + dyz)/2 − dz² is −0.03, with z along the axis of Vzz; Pt3's d orbitals hold 9.01 electrons, and dxy + dx²−y² − (dxz + dyz)/2 − dz² is 0.00, with z along the axis of Vzz; Pt4's d orbitals hold 8.98 electrons, and dxy + dx²−y² − (dxz + dyz)/2 − dz² is −0.02, with z along the axis of Vzz. These counts move charge from anions to cations, so they compare only between sites with like neighbours, and to about 0.03 electron. A positive imbalance makes Vzz more positive, but uneven p orbitals, which aren't counted, often outweigh it.", "The gradient at Pt1, Pt2, Pt3 and Pt4 is what is left of large parts that cancel.", "At V and Ga, a coarser mesh of k-points may change the gradient by up to a quarter, or by 0.04 × 10²¹ V/m² where it is small.", "We haven't compared a gradient at Pt1, Pt2, Pt3 and Pt4 with measurement, so the known error doesn't cover it.", "Where the asymmetry is near 1, Vzz's sign and axis say little."]}, "run_times": {"this_property": ["r²SCAN single point with electric field gradients (22 atoms, 648 k-points, spin-polarised): 2.9 min on 60 vCPUs (Intel Xeon).", "r²SCAN single point with electric field gradients on a coarser k-mesh as a check (22 atoms, 7×7×7 k-mesh, spin-polarised): 2.8 min on 16 vCPUs (Intel Xeon).", "r²SCAN single point, 2 runs (22 atoms, 7×7×7 k-mesh, spin-polarised): 5.2 to 8.5 min each on 16 vCPUs (Intel Xeon).", "Together these used 7.3 vCPU-hours."]}}